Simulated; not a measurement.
{"formula": "W3MoSe4S4", "space_group": "P3m1", "property": "refractive index and optical absorption", "method": {"name": "r²SCAN+rVV10 by independent particles, moved to HSE06's gap, without excitons, local fields, phonons or spin–orbit coupling", "program": "dft", "known_error": "In our tests on 54 crystals with direct gaps over 1.2 eV, it missed the refractive index measured below the gap by 3% on average, while Abbe numbers were about a quarter too high, and absorption near the edge was often only half the measured."}, "notes": ["Local fields would lower the index and the absorption most for light polarised perpendicular to its layers. In our tests on four layered semiconductors, that index less the one within the layers was 0.2 to 0.6 too high, so a large birefringence may be half the real one, and a small one many times too small or of the wrong sign. If p, d or f levels of W form a band edge, spin–orbit coupling mixes them, which can brighten a weak or forbidden transition, though not one that parity forbids, and can shrink the spread between polarisations.", "The remaining notes are on the crystal's structure and ground state.", "With spin–orbit coupling a gap in r²SCAN+rVV10 is usually too narrow, so it needn't be nearer the real one than the gap without."], "caution": "Some of these results are doubtful; see the notes after them.", "values": {"refractive_index_at_long_wavelengths": 3.47, "electronic_permittivity": 12.0, "refractive_index_at_589_nm": 4.23, "refractive_index_at_589_nm_by_polarisation": {"across c": 4.65, "along c": 3.24}, "birefringence_at_long_wavelengths": 0.731, "birefringence_at_589_nm": 1.406, "abbe_number": null, "onset_of_direct_absorption_at_1_per_μm_eV": 1.83, "onset_above_band_gap_eV": 0.99, "onset_of_direct_absorption_at_10_per_μm_eV": 2.19, "direct_absorption_at_589_nm_per_μm": 6.5, "efficiency_of_an_ideal_solar_cell_0.5_μm_thick_by_direct_absorption_percent": 10.0}, "structure": {"cell": {"a": 3.234, "c": 25.621}, "sites": [["W", "1a", 0, 0, 0], ["W", "1a", 0, 0, 0.4908], ["W", "1b", "1/3", "2/3", 0.741], ["Mo", "1b", "1/3", "2/3", 0.2495], ["Se", "1a", 0, 0, 0.6751], ["Se", "1a", 0, 0, 0.807], ["Se", "1b", "1/3", "2/3", 0.0659], ["Se", "1b", "1/3", "2/3", 0.934], ["S", "1a", 0, 0, 0.1895], ["S", "1a", 0, 0, 0.3094], ["S", "1b", "1/3", "2/3", 0.4306], ["S", "1b", "1/3", "2/3", 0.551]], "relaxed_in": "r²SCAN+rVV10", "starting_structure": "a calculated one from the Alexandria database"}, "ground_state": {"method": "r²SCAN+rVV10", "program": "dft", "energy_above_hull_meV_per_atom": 29, "magnetic_order": "none"}, "notes_on_the_results": {"notes": ["Every transition is moved up by 0.23 eV, which makes the least direct gap 0.85 eV, as in HSE06. That is also its band gap, to within 0.02 eV.", "The transition across r²SCAN+rVV10's least direct gap, at K, is forbidden or nearly so: its Kane energy 2|p|²/m is under 0.01 eV. The first transition at that point whose mean Kane energy is 1 eV or more lies 0.99 eV higher.", "Direct absorption that is under 1 per μm, but can still matter in a thick piece, begins at the least direct gap of 0.85 eV.", "Some polarisation reaches 1 per μm at 1.82 eV, and at 2.38 eV all of them do, a spread of 0.55 eV. By axis, it is first reached at 1.82 eV across c and 2.38 eV along c.", "Up to 8 eV, the mean ε₂, smoothed by 0.1 eV, has peaks of 16 at 3.1 eV, 13 at 4.8 eV and 13 at 6.1 eV.", "Light of 589 nm lies above the direct gap, so the index there is the real part of a complex one, which we haven't tested and which can change fast with the wavelength. The mean index rises by 0.2694 from 656 to 486 nm, for an Abbe number of 12.0, which doesn't count, since the crystal absorbs at or near those wavelengths.", "Sunlight (AM1.5G) offers 52.4 mA/cm² above the band gap of 0.84 eV, of which a film 500 nm thick on a mirror, with no reflection at its front, absorbs 20.5. With only the radiative loss of a perfect absorber with that gap, a film's efficiency would be 10.0%.", "Spin–orbit coupling, which is left out, narrows the least direct gap by 0.24 eV, and may move the onsets by as much. The absorption at 589 nm could then be much stronger.", "The onsets share the error of HSE06's gap. In our tests on 27 semiconductors to which it gave under 1 eV, HSE06 missed the measured gap by 0.2 eV on average.", "The remaining notes are on the crystal's structure and ground state.", "The crystal's relaxation moved far from the starting structure.", "Another structure of this formula, one from the Materials Project in space group P3m1 too but with its atoms arranged differently, lies 15 meV per atom below the crystal.", "At its size, the gap in r²SCAN+rVV10 is typically 20 to 40% too narrow, by our tests, and can be under half the real one."]}, "run_times": {"this_property": ["HSE06 single point with band energies (12 atoms, 144 k-points, bands at 3 k-points): 84 s on 16 vCPUs (AMD EPYC).", "HSE06 single point (12 atoms, 144 k-points): 37 s on 16 vCPUs (AMD EPYC).", "r²SCAN+rVV10 single point with independent-particle optics (12 atoms, 144 k-points, 138 bands, k·p interpolation between the k-points): 60 s on 4 vCPUs (AMD EPYC).", "r²SCAN+rVV10 single point with independent-particle optics (12 atoms, 144 k-points, 1 k-point for the optics, 38 empty bands): 47 s on 4 vCPUs (AMD EPYC).", "Together these used 39 vCPU-minutes."]}}